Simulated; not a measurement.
{"material": "amorphous SiO₂/largely crystalline HfO₂ with an oxide layer of 75% Al and 25% V", "family": "dipole layers between amorphous silica and largely crystalline hafnia", "design": {"dopant": "V", "codopant": "Al", "share": 75}, "added_cations_1e14_per_cm2": {"Al": 5.44, "V": 1.81}, "method": "Learned potentials made this structure. NEP89 quenched the two films, and PET-MAD relaxed them, and then, with every mass set to 25 u, melted the middle of the stack at 5000 K, held it at 3200 K for 4.5 ps, cooled it to 1400 K in 9 ps and then to 100 K, and relaxed it. r²SCAN at 500 eV (PAW, Γ point, dipole correction) then relaxed it for up to 12 steps, towards 0.12 eV/Å. Atoms tagged 0 stayed where the potentials put them, and those tagged 2 moved as one body. The undoped stacks' and crystalline oxides' values were calculated beforehand in the DFT code, with the same PAW files. A threshold shift is the vacuum step of a blank, which is the same stack with a layer of HfO₂, less this stack's.", "check_against_measurements": "This method missed its check: for six elements, differences between mean shifts were 0.32 V off, where 0.25 was allowed and predicting no change gives 0.44. That supports a large change's direction, and not its size. The other quantities are unchecked. Measured with Al alone, in other stacks: +40 mV for each 10¹⁴/cm² (Suarez-Segovia et al., IEEE Electron Device Letters), and +0.12 V for 0.56 nm of its oxide (Zheng et al., IEEE Transactions on Electron Devices, 2022). No measured shift was compared for V.", "limits": "There is no silicon channel, gate metal or fixed charge, and the layer was put at the interface by hand. The potentials have no explicit long-range electrostatics. PET-MAD's energies favour large dipoles more than r²SCAN's do, so it probably exaggerates differences between layers. The slab's free faces can set its gap. The melt's height is fixed by an assumed volume for each oxide, which the added thickness mostly repeats.", "note": "This is one small glass. Its step scatters from glass to glass by 0.6 to 1.2 V, depending on the layer, so only the mean of many is a prediction. A state's shares are as the DFT code divides it among the atoms, and another division would give other shares.", "zero_of_the_shifts": "The blank only adds HfO₂ to HfO₂, which should shift nothing, yet its vacuum step lies 0.26 ± 0.05 V from that of the stack with no layer, for an unknown cause. So the zero of these shifts is unsure by about that much, and those from the blank were mostly more negative than the measured ones.", "threshold_shift_of_all_cells_V": {"mean": 0.284, "standard_error": 0.077, "cells": 127, "mean_from_the_stack_with_no_layer": 0.555}, "r2SCAN": {"vacuum_step_hafnia_less_silica_eV": -1.918, "slab_gap_eV": 2.036, "highest_filled_state_shares": {"Si": 0.01, "O": 0.94, "Hf": 0.05, "Al": 0.0, "V": 0.0}, "lowest_empty_state_shares": {"Si": 0.0, "O": 0.24, "Hf": 0.03, "Al": 0.0, "V": 0.73}, "threshold_shift_V": 0.545, "largest_force_left_eV_per_angstrom": 0.043, "dopants": {"Al": {"effective_coordination_number": 4.37, "oxygen_bond_angstrom": 1.817, "share_of_its_oxygens_on_Si": 0.3, "share_of_its_oxygens_on_Hf": 0.74}, "V": {"effective_coordination_number": 4.09, "oxygen_bond_angstrom": 1.745, "share_of_its_oxygens_on_Si": 0.22, "share_of_its_oxygens_on_Hf": 0.78}}, "Si_O_Si_bridges": 43, "oxygens_on_one_Si": 10, "O_O_bonds": 0}, "structure_from_the_learned_potentials": {"cell_angstrom": [10.5, 10.5, 29.0], "elements": "Si Si Si O Si O Si O O O O Si Si Si Si O O Si O Si Si O O Si O Si O O Si O O Si O Si O Si Si O Si Si Si O O O O O O O O Si O O O O Si O O O O O O O O O O O O O O O O O O Hf Hf O O O O O O O O O Hf O O O O O O O O Hf O O O Hf O Hf O O Hf O Hf Hf Hf O O O Hf O O Hf Hf O O Hf O O Hf Hf O O O Hf Hf O O Hf Hf O Hf O O O O Hf Hf O O Hf O O O O O Al O Al Al O Al V O O O V O Al Al O O O O O", "tags": "1011110001110111010111011010011010000100011100000101010010010000010101112111121121112221222121112212112211222222221122221121211112112121121212211111111111111111111111", "positions_angstrom": [[3.029, 5.48, 11.183], [4.583, 10.281, 6.258], [5.959, 5.575, 11.165], [8.188, 9.851, 11.738], [9.286, 8.618, 11.572], [8.557, 3.862, 10.148], [7.96, 3.932, 8.644], [3.571, 0.845, 5.501], [2.392, 4.998, 7.763], [3.98, 1.438, 14.375], [5.933, 6.611, 9.9], [8.076, 5.169, 13.346], [2.43, 1.911, 6.018], [3.602, 2.476, 13.183], [5.491, 2.561, 10.567], [2.694, 1.335, 10.027], [4.439, 0.126, 7.861], [1.964, 2.521, 10.932], [9.932, 1.533, 7.517], [9.426, 3.363, 11.415], [8.064, 0.864, 11.177], [4.504, 5.608, 11.892], [4.771, 2.489, 9.039], [4.114, 6.861, 16.291], [6.093, 4.042, 10.631], [3.667, 1.329, 8.663], [3.112, 6.398, 9.862], [2.744, 3.464, 5.589], [8.448, 7.494, 6.815], [7.846, 8.347, 15.644], [2.991, 7.612, 17.261], [3.612, 7.319, 6.546], [2.089, 5.945, 12.388], [7.721, 10.218, 6.077], [0.664, 5.128, 5.897], [2.115, 6.365, 8.594], [6.062, 6.389, 8.284], [8.711, 2.038, 12.096], [2.249, 4.91, 6.138], [8.604, 1.15, 8.37], [9.87, 1.815, 5.913], [2.737, 3.944, 10.69], [10.49, 8.902, 10.433], [8.806, 7.294, 10.656], [9.361, 3.34, 5.576], [0.924, 1.578, 5.448], [7.606, 2.42, 8.186], [9.434, 7.773, 8.093], [8.337, 8.736, 5.775], [10.015, 7.568, 9.565], [4.711, 6.505, 7.424], [4.683, 2.451, 11.995], [7.852, 10.403, 7.69], [6.563, 1.331, 10.719], [9.651, 4.77, 6.319], [9.295, 4.494, 7.892], [0.662, 6.453, 9.312], [6.132, 10.405, 5.732], [3.072, 6.178, 5.489], [9.359, 4.574, 12.496], [4.128, 8.732, 5.959], [7.008, 7.414, 7.509], [8.808, 6.131, 5.985], [6.715, 4.896, 8.274], [2.352, 7.602, 7.555], [9.764, 8.22, 13.022], [8.712, 0.802, 5.334], [3.828, 6.96, 14.723], [2.51, 1.845, 7.645], [9.01, 0.842, 9.862], [7.064, 5.894, 12.281], [0.386, 2.879, 10.856], [8.68, 1.586, 23.593], [2.805, 6.969, 19.439], [0.142, 0.928, 16.109], [7.442, 7.97, 19.356], [0.684, 1.784, 17.809], [8.65, 3.337, 21.638], [1.612, 5.275, 15.129], [6.826, 3.72, 19.011], [0.995, 8.572, 23.666], [9.879, 8.819, 19.998], [3.175, 2.716, 16.644], [6.596, 9.943, 18.087], [4.804, 5.074, 22.123], [8.683, 8.579, 23.602], [8.647, 10.326, 21.646], [2.385, 5.056, 19.467], [5.924, 3.328, 21.826], [3.434, 1.579, 23.605], [8.653, 6.836, 21.637], [4.78, 1.078, 20.054], [0.68, 6.831, 21.837], [2.36, 3.138, 18.646], [4.87, 6.454, 19.145], [9.655, 5.064, 19.992], [3.436, 8.57, 23.593], [7.394, 6.828, 23.219], [9.654, 4.206, 15.208], [10.06, 5.083, 22.124], [8.767, 6.548, 17.406], [7.293, 3.94, 14.063], [7.388, 3.332, 23.219], [3.401, 6.808, 21.645], [5.444, 4.901, 18.028], [0.711, 0.088, 19.049], [10.06, 8.578, 22.136], [3.394, 10.331, 21.648], [3.395, 3.319, 21.639], [3.434, 5.066, 23.599], [10.06, 1.58, 22.131], [0.993, 1.58, 23.661], [0.99, 5.08, 23.657], [7.391, 10.33, 23.227], [8.118, 9.985, 19.588], [4.372, 3.334, 18.728], [0.672, 3.33, 21.84], [2.145, 10.326, 23.236], [6.244, 8.576, 23.65], [0.673, 10.327, 21.853], [5.812, 1.815, 18.628], [7.963, 3.468, 15.876], [6.239, 5.079, 23.648], [2.21, 2.058, 12.481], [8.68, 5.087, 23.59], [9.294, 6.926, 19.303], [10.388, 5.422, 16.474], [6.164, 0.21, 15.302], [2.358, 1.2, 19.495], [2.143, 6.822, 23.23], [7.842, 10.175, 16.351], [0.725, 7.038, 18.394], [4.803, 1.58, 22.129], [6.03, 2.496, 16.555], [6.241, 1.585, 23.652], [8.654, 1.563, 16.065], [4.621, 8.826, 19.842], [4.812, 8.574, 22.126], [8.771, 3.209, 19.444], [5.919, 10.329, 21.842], [1.149, 2.307, 15.018], [2.144, 3.326, 23.228], [5.926, 6.824, 21.828], [9.144, 3.877, 17.633], [2.129, 9.084, 19.531], [0.238, 7.427, 15.758], [9.65, 9.919, 15.202], [5.797, 8.176, 18.648], [7.55, 1.44, 19.527], [2.833, 5.728, 13.927], [3.487, 10.29, 19.865], [9.997, 1.515, 20.05], [7.437, 6.704, 16.12], [2.13, 3.561, 15.624], [6.804, 5.097, 16.531], [4.025, 5.289, 16.681], [4.428, 0.605, 17.266], [4.97, 1.272, 15.84], [3.344, 3.896, 14.04], [9.457, 8.162, 14.706], [1.252, 8.123, 17.03], [1.316, 4.167, 17.194], [9.232, 10.243, 17.956], [8.376, 6.32, 14.527], [5.624, 7.42, 16.876], [1.177, 9.871, 17.083]]}, "structure_after_r2SCAN": {"cell_angstrom": [10.5, 10.5, 29.0], "elements": "Si Si Si O Si O Si O O O O Si Si Si Si O O Si O Si Si O O Si O Si O O Si O O Si O Si O Si Si O Si Si Si O O O O O O O O Si O O O O Si O O O O O O O O O O O O O O O O O O Hf Hf O O O O O O O O O Hf O O O O O O O O Hf O O O Hf O Hf O O Hf O Hf Hf Hf O O O Hf O O Hf Hf O O Hf O O Hf Hf O O O Hf Hf O O Hf Hf O Hf O O O O Hf Hf O O Hf O O O O O Al O Al Al O Al V O O O V O Al Al O O O O O", "tags": "1011110001110111010111011010011010000100011100000101010010010000010101112111121121112221222121112212112211222222221122221121211112112121121212211111111111111111111111", "positions_angstrom": [[3.012, 5.38, 11.167], [4.583, 10.281, 6.258], [5.949, 5.502, 11.159], [8.166, 9.756, 11.718], [9.211, 8.48, 11.568], [8.578, 3.802, 10.137], [7.96, 3.932, 8.644], [3.571, 0.845, 5.501], [2.392, 4.998, 7.763], [4.029, 1.16, 14.264], [5.916, 6.566, 9.912], [8.051, 4.967, 13.311], [2.43, 1.911, 6.018], [3.629, 2.255, 13.128], [5.523, 2.496, 10.54], [2.704, 1.255, 10.006], [4.439, 0.126, 7.861], [1.968, 2.434, 10.903], [9.932, 1.533, 7.517], [9.436, 3.255, 11.386], [8.07, 0.769, 11.147], [4.489, 5.497, 11.871], [4.771, 2.489, 9.039], [4.128, 6.501, 16.258], [6.128, 3.974, 10.624], [3.667, 1.329, 8.663], [3.082, 6.361, 9.888], [2.744, 3.464, 5.589], [8.448, 7.494, 6.815], [7.844, 8.008, 15.691], [3.004, 7.238, 17.229], [3.612, 7.319, 6.546], [2.063, 5.748, 12.399], [7.721, 10.218, 6.077], [0.664, 5.128, 5.897], [2.115, 6.365, 8.594], [6.062, 6.389, 8.284], [8.725, 1.931, 12.074], [2.249, 4.91, 6.138], [8.604, 1.15, 8.37], [9.87, 1.815, 5.913], [2.736, 3.854, 10.647], [10.456, 8.797, 10.491], [8.741, 7.2, 10.589], [9.361, 3.34, 5.576], [0.924, 1.578, 5.448], [7.606, 2.42, 8.186], [9.434, 7.773, 8.093], [8.337, 8.736, 5.775], [9.992, 7.509, 9.558], [4.711, 6.505, 7.424], [4.703, 2.34, 11.948], [7.852, 10.403, 7.69], [6.584, 1.256, 10.672], [9.651, 4.77, 6.319], [9.295, 4.494, 7.892], [0.652, 6.418, 9.292], [6.132, 10.405, 5.732], [3.072, 6.178, 5.489], [9.365, 4.451, 12.479], [4.128, 8.732, 5.959], [7.008, 7.414, 7.509], [8.808, 6.131, 5.985], [6.715, 4.896, 8.274], [2.352, 7.602, 7.555], [9.623, 7.976, 13.001], [8.712, 0.802, 5.334], [3.835, 6.655, 14.701], [2.51, 1.845, 7.645], [9.026, 0.777, 9.844], [7.048, 5.777, 12.301], [0.393, 2.783, 10.832], [8.696, 1.168, 23.525], [2.822, 6.564, 19.385], [0.151, 0.578, 16.049], [7.462, 7.592, 19.307], [0.71, 1.411, 17.752], [8.666, 2.919, 21.57], [1.629, 4.961, 15.127], [6.84, 3.324, 18.944], [1.011, 8.154, 23.598], [9.901, 8.432, 19.927], [3.209, 2.362, 16.592], [6.599, 9.564, 18.03], [4.82, 4.656, 22.054], [8.7, 8.16, 23.534], [8.663, 9.907, 21.578], [2.411, 4.652, 19.403], [5.94, 2.91, 21.758], [3.45, 1.161, 23.537], [8.669, 6.418, 21.569], [4.81, 0.651, 19.979], [0.696, 6.412, 21.769], [2.38, 2.735, 18.582], [4.892, 6.051, 19.097], [9.671, 4.653, 19.929], [3.452, 8.151, 23.525], [7.41, 6.409, 23.151], [9.666, 3.857, 15.142], [10.076, 4.664, 22.056], [8.782, 6.166, 17.383], [7.283, 3.708, 13.99], [7.404, 2.914, 23.151], [3.417, 6.39, 21.577], [5.452, 4.504, 17.973], [0.73, -0.309, 18.986], [10.076, 8.159, 22.068], [3.41, 9.913, 21.58], [3.411, 2.9, 21.571], [3.45, 4.647, 23.531], [10.077, 1.162, 22.063], [1.009, 1.162, 23.593], [1.007, 4.662, 23.589], [7.408, 9.911, 23.159], [8.139, 9.61, 19.522], [4.39, 2.934, 18.681], [0.688, 2.912, 21.772], [2.161, 9.908, 23.168], [6.261, 8.157, 23.582], [0.689, 9.909, 21.785], [5.813, 1.422, 18.55], [7.968, 3.126, 15.78], [6.255, 4.66, 23.58], [2.221, 1.913, 12.429], [8.697, 4.668, 23.521], [9.323, 6.528, 19.256], [10.407, 5.055, 16.414], [6.183, -0.137, 15.204], [2.38, 0.798, 19.436], [2.16, 6.404, 23.161], [7.852, 9.851, 16.303], [0.747, 6.638, 18.339], [4.819, 1.161, 22.06], [6.038, 2.131, 16.479], [6.257, 1.167, 23.584], [8.68, 1.229, 15.984], [4.638, 8.42, 19.786], [4.828, 8.155, 22.058], [8.775, 2.809, 19.361], [5.935, 9.911, 21.774], [1.192, 1.972, 14.98], [2.16, 2.908, 23.159], [5.942, 6.406, 21.76], [9.137, 3.494, 17.558], [2.145, 8.683, 19.475], [0.23, 7.083, 15.718], [9.645, 9.565, 15.174], [5.823, 7.792, 18.598], [7.555, 1.05, 19.442], [2.825, 5.444, 13.911], [3.504, 9.886, 19.8], [10.001, 1.095, 19.982], [7.443, 6.357, 16.132], [2.164, 3.225, 15.589], [6.829, 4.736, 16.502], [4.04, 4.924, 16.627], [4.43, 0.225, 17.169], [4.984, 0.908, 15.747], [3.37, 3.636, 14.032], [9.417, 7.809, 14.695], [1.266, 7.745, 16.983], [1.327, 3.781, 17.137], [9.244, 9.904, 17.895], [8.396, 6.034, 14.542], [5.631, 7.053, 16.845], [1.177, 9.491, 17.035]]}, "run_times": ["melt and quench of 2 cells with the learned potential PET-MAD, 64 runs (166 atoms): 2,394 to 5,449 s each on 4 vCPUs (AMD EPYC, Intel Xeon).", "r²SCAN relaxation, 128 runs (166 atoms): 111 to 646 s each on 16 vCPUs (AMD EPYC, Intel Xeon).", "HSE06 single point, 4 runs (166 atoms): 408 to 1,117 s each on 16 vCPUs (AMD EPYC, Intel Xeon)."]}